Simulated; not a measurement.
{"what": "The passage of one Hf atom through graphene with a six-atom hole (one ring).", "series": ["Metals through graphene with a six-atom hole (one ring) (the metal changes)", "Hf through openings in graphene (the opening changes)", "Hf through sheets with a six-atom hole (one ring) (the sheet changes)"], "method": "Plane-wave PAW DFT in our DFT code, with a smooth cutoff about 390 eV, Gaussian smearing of 0.05 eV, a dipole correction and a search for lower electronic states at each minimum and top. Structures, and every value that names no other method, are from r²SCAN+rVV10 on a shifted 2×2 k-mesh, at its own lattice constant. The values of HSE06+rVV10, rev-vdW-DF2, RPBE are single points at those structures, and not their own minima or saddles. HSE06's rVV10 has our DFT code's own fitted damping. RPBE has no dispersion. Each value under energies includes the change that r²SCAN+rVV10 gave on a shifted 4×4 k-mesh. The periodic cell is neutral, with one guest, and the sheet free-standing, with no substrate, metal film or field. Energies are static, with no zero-point or thermal terms, and with collinear spin and no spin–orbit coupling.", "search": "The learned potential PET-MAD-S 1.6 proposed the structures: it dropped the atom on up to ten spots of each face (or of one, where they're alike) and put it at 16 random places in the sheet, all within 3.4 Å of the defect's middle. The minima and tops given here were then relaxed in r²SCAN+rVV10, with every atom free and the cell fixed, the tops by a climbing elastic band. The atom was also dropped into the widest channel in r²SCAN+rVV10 itself. The path is the lowest over all those hops, which may be joined through copies by symmetry. Hops that looked far lower than the highest weren't climbed. No path was tried on which the atom stays behind in place of one of the sheet's, so a lower route may exist. The landings and the path were chosen on the coarser k-mesh. In choosing the deepest minimum, one more within 0.15 eV of the lowest was also compared on the finer one.", "lab_check": "The barriers are unchecked, as we found no measured one for a metal's passage through a known opening. Against related measurements, mostly on supported sheets or bulk crystals, r²SCAN+rVV10 missed two of our marks. Taking a top under the free atom's energy plus 0.3 eV as passable, it gave 4 of 5 reported outcomes (3 of them inferred with DFT's help), but not the only one that was blocked, Au at bilayer silica. For K on graphene it gave a binding 46% (0.46 eV) stronger, and a height just over 7% lower, than those on graphite, against marks of 25% and 7%. It met our marks on 6 bond lengths in graphene's holes (1.2% off on average; 4 are EXAFS fits of N-doped carbon powders) and on adatoms' sites and magnetism (5 of 6 right, but not Co's site).", "known_errors": "The search can miss a lower path or minimum. A second one, with other random starts and twice the effort, moved 5 of 58 random cases' barriers by over 0.1 eV: one down by 0.4 eV (53%), and four up by 8 to 14%. Another learned potential led DFT to a barrier over 0.1 eV lower in 2 of 27 (by 4 to 5%), and to such a deeper minimum in 1 of 28 (by 7% of its binding). Cells about twice as large moved 10 barriers by 0.05 eV on average (1.5% of their mean, but 45% of the smallest), and their binding energies by up to 7%, though the cases that depend most on the k-mesh weren't among them. In 4 cases VASP, on the same structures, differed by up to 0.02 eV in the barrier (at most 8%) and up to 0.13 eV in the binding energy (29% of that one).", "definitions": "A minimum counts if the guest has pulled none of the sheet's atoms from its place and lies within 4.2 Å of the defect's axis, or else only where no other was found. A landing is the lowest such one that an atom dropped from that side relaxed into, which can lie within the sheet, or at which the proposed paths stopped at over 0.5 Å from the middle on that side, if the way from there has the same top. A barrier is the path's top over that landing, so it leaves out the energy to get away again afterwards. The binding energy is the free atom's and the empty sheet's, less that of the deepest minimum that counts, which needn't lie on the path. A height is over the sheet's middle plane, as that lies about the atom. The solid metal is hcp Hf.", "empty_sheet": {"cell": "C66", "unstrained_lattice_constant_A": 2.455, "faces_are_alike": true, "widest_straight_channel_radius_to_the_nuclei_A": 2.92, "buckling_A": 0.0, "cell_moment_muB": {"r²SCAN+rVV10": 0.0, "HSE06+rVV10": 0.0, "rev-vdW-DF2": 0.0, "RPBE": 0.0}, "work_function_of_the_upper_face_eV": 4.36, "about": "This is the lowest form that was found from starts near the plain cut. One whose atoms have hopped to other sites could be lower.", "largest_move_as_the_opening_relaxed_A": 0.09}, "free_atom_moment_muB": {"r²SCAN+rVV10": 2.0, "HSE06+rVV10": 2.0, "rev-vdW-DF2": 2.0, "RPBE": 2.0}, "outcome": "From above the atom relaxes as far as it does from below, so no barrier was found on the way in. What holds it back is the depth of its minimum. In r²SCAN+rVV10 the opening holds the atom 8.6 eV more tightly than the perfect sheet does, so getting away costs more than passing.", "energies": {"barrier_from_above_eV": {"r²SCAN+rVV10": 0.0}, "binding_energy_eV": {"r²SCAN+rVV10": 10.25, "HSE06+rVV10": 10.58, "rev-vdW-DF2": 11.04, "RPBE": 10.4}, "deepest_minimum_over_the_solid_metal_eV": {"r²SCAN+rVV10": -3.56}, "deepest_minimum_over_an_adatom_on_the_perfect_sheet_eV": {"r²SCAN+rVV10": -8.61, "HSE06+rVV10": -8.95, "rev-vdW-DF2": -9.42, "RPBE": -9.51}}, "agreement": {"binding_energy": "The 4 functionals span 0.79 eV (8% of r²SCAN+rVV10's value), and agree on the sign."}, "landing_from_above": {"height_A": -0.0, "nearest_neighbours_A": {"C": [2.26, 2.47, 2.51]}, "guest_hirshfeld_moment_muB": 0.08, "guest_bader_charge_e": 2.21, "largest_move_of_a_sheet_atom_A": 0.21, "cell_moment_muB": {"r²SCAN+rVV10": 1.07, "HSE06+rVV10": 1.01, "rev-vdW-DF2": 0.94, "RPBE": 0.96}, "work_function_of_the_upper_face_eV": 4.83}, "structures": {"about": "Cartesian positions in Å, from r²SCAN+rVV10, of the guest and of 24 of the sheet's atoms about its way.", "cell": [[14.728, 0.0, 0.0], [-7.364, 12.755, 0.0], [0.0, 0.0, 14.0]], "empty": ["C -1.22 3.55 0.00", "C 0.00 2.92 0.00", "C 2.46 -2.83 0.00", "C 2.53 -1.46 0.00", "C 2.53 1.46 0.00", "C 3.68 0.71 0.00", "C 1.22 3.55 0.00", "C 2.46 2.83 0.00", "C 3.68 -0.71 0.00", "C -3.69 -3.55 0.00", "C -4.92 -1.42 0.00", "C -4.92 1.42 0.00", "C -3.68 0.71 0.00", "C -1.23 -4.97 0.00", "C -2.46 -2.83 0.00", "C -1.22 -3.55 0.00", "C -3.68 -0.71 0.00", "C -2.53 -1.46 0.00", "C -2.53 1.46 0.00", "C -3.69 3.55 0.00", "C -2.46 2.83 0.00", "C 1.23 -4.97 0.00", "C 0.00 -2.92 0.00", "C 1.22 -3.55 0.00"], "landing_from_above": ["Hf -0.45 -0.29 0.00", "C -1.18 3.48 -0.01", "C 0.02 2.74 -0.01", "C 2.42 -2.76 0.00", "C 2.37 -1.35 0.00", "C 2.51 1.45 0.01", "C 3.68 0.72 0.01", "C 1.20 3.51 0.00", "C 2.46 2.83 0.00", "C 3.63 -0.71 0.01", "C -3.69 -3.54 0.00", "C -4.90 -1.43 0.01", "C -4.89 1.41 0.01", "C -3.65 0.70 0.00", "C -1.23 -4.94 -0.01", "C -2.47 -2.81 0.00", "C -1.22 -3.51 -0.01", "C -3.66 -0.73 0.01", "C -2.41 -1.40 0.00", "C -2.38 1.32 0.00", "C -3.65 3.50 0.00", "C -2.42 2.75 0.00", "C 1.21 -4.92 -0.01", "C -0.05 -2.72 -0.01", "C 1.17 -3.47 -0.01"]}, "run_times": ["relaxation with r²SCAN+rVV10 in our DFT code (2 atoms): 4 s on 8 vCPUs (AMD EPYC).", "starting structures, relaxed by the learned potential PET-MAD-S 1.6 (66 atoms): 50 s on 4 vCPUs (AMD EPYC).", "r²SCAN+rVV10 relaxations in our DFT code, with searches for lower electronic states, 22 runs (66 to 67 atoms): 87 to 324 s each on 16 vCPUs (AMD EPYC).", "a search for resting places and paths, by the learned potential PET-MAD-S 1.6 (67 atoms): 118 s on 8 vCPUs (AMD EPYC).", "single points in our DFT code, with searches for lower electronic states, by r²SCAN+rVV10, rev-vdW-DF2, RPBE, 4 runs (1 to 67 atoms): 77 to 395 s each on 16 vCPUs (AMD EPYC, Intel Xeon 6975P-C).", "HSE06+rVV10 single point in our DFT code, started from r²SCAN+rVV10's, with searches for lower electronic states, 3 runs (1 to 67 atoms): 19 to 27 s each on one H200.", "r²SCAN+rVV10 relaxation of the solid metal in our DFT code (2 atoms): 21 s on 8 vCPUs (AMD EPYC)."]}